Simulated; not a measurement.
{"formula": "Bi0.467Sb1.533Te3", "space_group": "R-3m", "property": "random alloy", "of": {"alloy": "(Bi1-xSbx)2Te3", "x": 0.767}, "method": {"name": "r²SCAN+rVV10 on a special quasirandom cell of 75 atoms, at 0 K and without the entropy of mixing; the gap is HSE06's without spin–orbit coupling, self-consistent on one k-point, plus what a dense mesh adds in the end members, and with degenerate band edges averaged", "program": "The DFT code, and icet 4.0 for the arrangement", "known_error": "In our tests on 56 compounds of Tl, Pb or Bi, HSE06 without spin–orbit coupling missed the measured gap by 0.5 eV on average, and was usually too wide; in 15 alloys, mostly of tetrahedral semiconductors, its bowing was 0.2 eV off on average."}, "notes": ["A point with no name holds a band edge of an end member, and in the alloy may lie on a valley's slope.", "The distances are means over each shared site's 6 nearest atoms.", "The formation energy is relative to rhombohedral Bi, rhombohedral Sb and trigonal Te.", "Our list of phases has no other structure of this formula, so none was compared.", "Coordinates of k are in the reciprocal axes of the conventional cell."], "values": {"band_gap_eV": 0.5, "band_gap_with_spin_orbit_eV": null, "gap_type": "direct", "valence_top_at": "Γ", "conduction_bottom_at": "Γ", "gaps_to_the_conduction_edge_at_other_points_eV": {"near k = (0, 0.07, 1.04)": 0.65, "near k = (0.07, 0.07, 0)": 0.74, "zone-boundary point k = (0.5, 0, 0.5)": 0.76, "near k = (0.23, 0, 0.8)": 0.86}, "bowing_at_this_x_eV": 0.17, "end_members_gaps_in_this_structure_eV": {"Bi2Te3": 0.86, "Sb2Te3": 0.43}, "mixing_energy_meV_per_atom": 1.1, "interaction_parameter_eV_per_shared_site": 0.016, "formation_energy_eV_per_atom": -0.165, "density_g_per_cm3": 6.65, "volume_Å3_per_atom": 33.33, "volume_above_vegards_law_percent": -0.1, "mean_nearest_neighbour_distances_Å": {"Bi–Te": 3.14, "Sb–Te": 3.09}}, "structure": {"cell": {"a": 4.311, "c": 31.059}, "sites": [[{"Bi": 0.233, "Sb": 0.767}, "6c", 0, 0, 0.3975], ["Te", "3a", 0, 0, 0], ["Te", "6c", 0, 0, 0.2144]], "relaxed_in": "r²SCAN+rVV10", "starting_structure": "one between the relaxed Bi2Te3 and Sb2Te3, both begun in the structure of Bi2Te3, which is a measured one from the Crystallography Open Database"}, "ground_state": {"method": "r²SCAN+rVV10", "program": "dft", "energy_above_hull_meV_per_atom": 1}, "notes_on_the_results": {"notes": ["The gap with spin–orbit coupling has no value, since the coupling may have inverted r²SCAN+rVV10's bands, whose gap is 0.36 eV without it. Taken as it stands, the coupling's change of −0.13 eV would give 0.37 eV.", "The structure is the supercell's average, in Bi2Te3's symmetry, and the atoms lie up to 0.11 Å from its sites. A learned potential took the relaxation's first steps, and DFT finished it."]}, "run_times": {"this_property": ["r²SCAN+rVV10 single point, 8 runs (5 atoms): from 10 s (100 k-points) to 22 s (64 k-points, spin-polarised) on 4 vCPUs, summing to 2.1 min.", "r²SCAN+rVV10 relaxation, 5 runs (5 atoms): from 28 s (64 k-points, 5 steps) to 67 s (121 k-points, 10 steps) on 4 vCPUs, summing to 4.2 min.", "r²SCAN+rVV10 relaxation, 3 runs: from 31 s (5 atoms, 338 k-points, 8 steps) to 45 min (75 atoms, 2×2×2 k-mesh, 10 steps) on 16 vCPUs (Intel Xeon), summing to 46 min.", "r²SCAN+rVV10 single point with band energies, 7 runs (5 atoms): from 8 s (144 k-points, bands at 23 k-points) to 20 s (144 k-points, bands at 94 k-points) on 4 vCPUs, summing to 88 s.", "r²SCAN+rVV10 single point with band energies (75 atoms, 1 k-point, bands at 13 k-points): 19 min on 16 vCPUs (Intel Xeon).", "r²SCAN+rVV10+SOC single point with band energies, 3 runs (5 atoms): from 28 s (100 k-points, bands at 6 k-points) to 61 s (15 k-points, bands at 7 k-points) on 4 vCPUs (Intel Xeon), summing to 2.5 min.", "r²SCAN+rVV10+SOC single point with band energies (5 atoms, 100 k-points, with a search for the band edges): 66 s on 16 vCPUs (Intel Xeon).", "r²SCAN+rVV10+SOC single point with band energies (75 atoms, 1 k-point, bands at 1 k-point): 10 min on 32 vCPUs (AMD EPYC).", "The learned potential PET-MAD, first guess at the structure, which DFT may not use (5 atoms): 10 s on 4 vCPUs (Intel Xeon).", "The learned potential PET-MAD, relaxations of the shaken end members, with the choice of their supercell (75 atoms): 55 s on 4 vCPUs (AMD EPYC).", "HSE06 single point with band energies, 4 runs (5 atoms, bands at 7 k-points): from 48 s (100 k-points) to 99 s (15 k-points) on 16 vCPUs, summing to 5.2 min.", "icet and the learned potential PET-MAD, search for a special quasirandom structure, and its relaxation to start DFT from (75 atoms): 38 s on 4 vCPUs (Intel Xeon).", "HSE06 single point with unfolded bands (75 atoms, 1 k-point, bands at 5 k-points): 22 min on 32 vCPUs (AMD EPYC).", "Together these used 37 vCPU-hours.", "Of these, the runs added for a random alloy's supercell used 36 vCPU-hours.", "Its runs, timed or not, include those on its pure end members."]}}